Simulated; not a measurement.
{"guest": "Nb", "face": "TaSi₂(10-12)", "about": "Nb in place of Ta, from the face inwards. That bears on whether it gathers at the face of a growing film of TaSi2, or is buried in it. The face was cut from the crystal with a = 4.80, c = 6.59 Å, with Si outermost.", "method": "Plane-wave PAW DFT in VASP 6.6.1, with its usual datasets at 450 eV. rev-vdW-DF2 made the structures, from the proposals of the learned potential PET-MAD. RPBE, BEEF-vdW and r²SCAN+rVV10 are single points on those, with all lengths scaled to each one's own lattice. The face is an ideal one, in a small cell with no other defect, and energies are electronic unless they say otherwise. The slab is Ta24Si52, 10.2 Å thick with its lowest 24 atoms held, in a cell of 1.02 nm² by 23.9 Å. Its k-mesh is 2×2 shifted for structures and 4×3 shifted for energies, which are extrapolated from a Gaussian smearing of 0.2 eV, and have a dipole correction. The slab's runs have no spin, and each state was tested for a magnet from one start in rev-vdW-DF2. As the clean slab relaxed, an atom moved by 0.37 Å from the ideal cut. Against rev-vdW-DF2's, lengths are +0.6% in RPBE, +0.0% in BEEF-vdW, -0.5% in r²SCAN+rVV10. The guest is counted from solid Nb, and the atom that it replaces from solid Ta, which needn't be in equilibrium with this compound.", "search": "One Ta atom was replaced in each of 4 of its planes. At each site, PET-MAD relaxed 32 starts up to 1.5 Å off the site, and DFT the lowest one or two that stayed within 2.4 Å of it and left the other atoms on theirs. Any structure in which whole planes of the film had slid was set aside, even if lower, since these values are for the unfaulted film. The guest may be lower between the atoms, on top of the face, or where a neighbour has filled the site, none of which is sought here, and nor is any barrier.", "known_errors": ["Our check against measurements, mostly quoted ones, had only lone atoms in pure metals, with no halogen and only two on a lattice site. It added the interstitials' zero-point energies. For the deepest H's energy against the enthalpy of solution in the bulk, in 14 cases (H), rev-vdW-DF2 was off by a mean 0.11 eV (24% of their mean size), and by 21% in the changes between them, which met our mark. The first figure is 42% in RPBE, 52% in BEEF-vdW and 23% in r²SCAN+rVV10. For the face's state against the deepest, beside the enthalpy of segregation, in 15 cases (C, S, Si and H), rev-vdW-DF2 was off by a mean 0.29 eV (23% of their mean size), and by 56% in the changes between them, which missed our mark. The first figure is 25% in RPBE, 25% in BEEF-vdW and 30% in r²SCAN+rVV10. Those on a lattice site were off by 0.70 eV (50%) and 0.75 eV (79%), against measurements that we had marked beforehand as weak.", "In random samples, the differences between a case's states and tops moved by a mean 0.01 eV (1% of their mean size) and at most 0.10 eV, in 174 cases, with two more k-points each way in rev-vdW-DF2. Lone atoms' formation energies then moved by a mean 0.01 eV (1% of their mean size) and at most 0.14 eV, in 171 cases. The Bader charges' grid wasn't tested.", "Our DFT code, a second code with its own datasets, differed on the energies between states and tops by a mean 0.02 eV (1% of their mean size) and at most 0.14 eV, in 122 cases, and in r²SCAN+rVV10 by a mean 0.02 eV (1% of their mean size) and at most 0.15 eV, in 122 cases. It didn't repeat the formation energies.", "On lattice sites, a larger slab moved those differences in rev-vdW-DF2 by a mean 0.11 eV (13% of their mean size) and at most 0.53 eV, in 18 cases, and the formation energies by a mean 0.09 eV (5% of their mean size) and at most 0.59 eV, in 20 cases.", "Between the atoms, a larger slab moved those differences in rev-vdW-DF2 by a mean 0.08 eV (4% of their mean size) and at most 0.37 eV, in 9 cases, and the formation energies by a mean 0.05 eV (4% of their mean size) and at most 0.20 eV, in 9 cases.", "With three times the starts, on the same potential, 1 of 119 states and 1 of 15 tops were new or over 0.05 eV lower."], "sites": [{"site_under_the_outermost_atoms_Å": 0.8, "the_guest_lies": "in the site", "formation_energy_eV": {"rev-vdW-DF2": -0.29, "RPBE": -0.29, "BEEF-vdW": -0.29, "r²SCAN+rVV10": -0.3, "range": "0.01 eV, 3% of their mean size", "signs": "agree"}, "energy_over_that_at_4.2_Å_eV": {"rev-vdW-DF2": -0.06, "RPBE": -0.06, "BEEF-vdW": -0.07, "r²SCAN+rVV10": -0.07, "range": "0.01 eV, of values near zero", "signs": "agree"}, "in_rev-vdW-DF2": {"move_off_the_site_Å": 0.02, "height_over_the_clean_face's_outermost_atoms_Å": -0.77, "nearest_neighbours_Å": {"Si": [2.56, 2.57, 2.57, 2.66, 2.71, 2.72, 2.73, 2.76], "Ta": [3.22, 3.23]}, "bader_charge_e": 0.78, "largest_move_of_a_film_atom_Å": 0.02, "it_and_its_neighbours_Å": "Nb 0.00 0.00 -0.77; Si 0.29 2.43 -0.03; Si -1.21 -0.74 -2.91; Si 1.19 -1.97 -1.90; Si 2.38 -0.91 0.00; Si -0.08 2.15 -2.42; Si -2.44 -0.92 0.00; Si 2.38 1.17 -1.40; Si -2.42 1.17 -1.40; Ta 1.21 0.31 -3.74; Ta -1.21 -2.96 -1.21"}}, {"site_under_the_outermost_atoms_Å": 1.2, "the_guest_lies": "in the site", "formation_energy_eV": {"rev-vdW-DF2": -0.26, "RPBE": -0.26, "BEEF-vdW": -0.26, "r²SCAN+rVV10": -0.27, "range": "0.01 eV, 4% of their mean size", "signs": "agree"}, "energy_over_that_at_4.2_Å_eV": {"rev-vdW-DF2": -0.03, "RPBE": -0.03, "BEEF-vdW": -0.04, "r²SCAN+rVV10": -0.04, "range": "0.01 eV, of values near zero", "signs": "too near zero to tell"}, "in_rev-vdW-DF2": {"move_off_the_site_Å": 0.02, "height_over_the_clean_face's_outermost_atoms_Å": -1.2, "nearest_neighbours_Å": {"Si": [2.57, 2.57, 2.68, 2.68, 2.69, 2.7, 2.8, 2.81], "Ta": [3.2, 3.23, 3.28]}, "bader_charge_e": 0.8, "largest_move_of_a_film_atom_Å": 0.02, "it_and_its_neighbours_Å": "Nb 0.00 0.00 -1.20; Si -1.22 -1.94 -2.35; Si 1.26 -0.86 -3.27; Si -2.39 0.98 -1.90; Si -1.22 2.07 0.00; Si 2.40 0.98 -1.90; Si -2.36 -1.03 -0.37; Si -0.01 2.21 -2.91; Si 2.48 -1.04 -0.37; Ta -1.19 0.24 -4.16; Ta 1.21 2.96 -0.78; Ta 1.18 -3.04 -1.58"}}, {"site_under_the_outermost_atoms_Å": 3.3, "the_guest_lies": "in the site", "formation_energy_eV": {"rev-vdW-DF2": -0.22, "RPBE": -0.22, "BEEF-vdW": -0.21, "r²SCAN+rVV10": -0.22, "range": "0.01 eV, 5% of their mean size", "signs": "agree"}, "energy_over_that_at_4.2_Å_eV": {"rev-vdW-DF2": 0.01, "RPBE": 0.01, "BEEF-vdW": 0.01, "r²SCAN+rVV10": 0.01, "range": "0.00 eV, of values near zero", "signs": "too near zero to tell"}, "in_rev-vdW-DF2": {"move_off_the_site_Å": 0.0, "height_over_the_clean_face's_outermost_atoms_Å": -3.3, "nearest_neighbours_Å": {"Si": [2.6, 2.61, 2.62, 2.67, 2.72, 2.72, 2.74, 2.82, 2.83, 2.84], "Ta": [3.22, 3.25, 3.25, 3.26]}, "bader_charge_e": 0.79, "largest_move_of_a_film_atom_Å": 0.01, "it_and_its_neighbours_Å": "Nb 0.00 0.00 -3.30; Si -1.18 -0.77 -5.49; Si 1.21 -1.95 -4.55; Si -0.01 2.44 -2.35; Si 0.03 0.40 -0.66; Si -2.33 1.12 -4.15; Si -0.04 2.14 -4.99; Si 2.34 -1.11 -2.43; Si 0.01 -2.09 -1.40; Si -2.45 -1.11 -2.43; Si 2.47 1.12 -4.15; Ta -1.17 -2.96 -3.73; Ta 1.22 0.25 -6.30; Ta 2.40 1.35 -1.57; Ta -2.41 1.35 -1.58"}}, {"site_under_the_outermost_atoms_Å": 4.2, "the_guest_lies": "in the site", "formation_energy_eV": {"rev-vdW-DF2": -0.23, "RPBE": -0.23, "BEEF-vdW": -0.22, "r²SCAN+rVV10": -0.23, "range": "0.01 eV, 4% of their mean size", "signs": "agree"}, "in_rev-vdW-DF2": {"move_off_the_site_Å": 0.0, "height_over_the_clean_face's_outermost_atoms_Å": -4.16, "nearest_neighbours_Å": {"Si": [2.61, 2.62, 2.63, 2.66, 2.73, 2.73, 2.74, 2.82, 2.83, 2.83], "Ta": [3.19, 3.25, 3.27, 3.29]}, "bader_charge_e": 0.78, "largest_move_of_a_film_atom_Å": 0.01, "it_and_its_neighbours_Å": "Nb 0.00 0.00 -4.16; Si 1.17 1.97 -2.92; Si -0.07 -2.48 -4.99; Si 0.05 -0.28 -6.77; Si -1.20 0.74 -1.91; Si 2.35 1.11 -5.01; Si -2.34 -1.11 -3.27; Si 0.04 2.13 -5.88; Si -2.45 1.11 -5.01; Si 2.46 -1.10 -3.27; Si -0.04 -2.18 -2.35; Ta 1.19 -0.24 -1.20; Ta 2.39 -1.38 -5.88; Ta -2.41 -1.38 -5.88; Ta -1.20 3.03 -3.73"}}], "run_times": ["rev-vdW-DF2 single points on a crystal at several volumes in VASP, 3 runs (1 to 9 atoms): 382 to 716 s each on 16 vCPUs (AMD EPYC).", "RPBE single points on a crystal at several volumes in VASP, 3 runs (1 to 9 atoms): 25 to 119 s each on 16 vCPUs (AMD EPYC, Intel Xeon).", "BEEF-vdW single points on a crystal at several volumes in VASP, 3 runs (1 to 9 atoms): 380 to 758 s each on 16 vCPUs (AMD EPYC).", "r²SCAN+rVV10 single points on a crystal at several volumes in VASP, 3 runs (1 to 9 atoms): 96 to 454 s each on 16 vCPUs (AMD EPYC).", "a search with the learned potential PET-MAD, 5 runs (76 atoms): 49 to 81 s each on 16 vCPUs (AMD EPYC).", "rev-vdW-DF2 relaxation of a slab in VASP, with the learned potential PET-MAD choosing the steps, 7 runs (76 atoms): 544 to 1,166 s each on 16 vCPUs (AMD EPYC, Intel Xeon).", "rev-vdW-DF2 single point on a slab in VASP, with Bader's charges by critic2, 5 runs (76 atoms): 566 to 644 s each on 16 vCPUs (AMD EPYC, Intel Xeon).", "RPBE, BEEF-vdW and r²SCAN+rVV10 single points on a slab in VASP, 5 runs (76 atoms): 2,110 to 3,287 s each on 16 vCPUs (AMD EPYC, Intel Xeon).", "rev-vdW-DF2 test for spin in VASP, 5 runs (76 atoms): 762 to 4,459 s each on 16 vCPUs (AMD EPYC, Intel Xeon)."]}